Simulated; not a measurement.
{"formula": "SrMnO(BO3)", "space_group": "Pnma", "property": "surface energy and band edges", "of": {"face": "(0 0 1)", "termination": "B, with 2 O at 0.53 Å beneath it as cut"}, "method": {"name": "r²SCAN+U (U = 1.7 eV on Mn) on a slab, with HSE06 for the band edges that are marked so", "program": "dft", "known_error": "Magnets with a gap are untested, and on ten faces of other crystals ionisation energies were on average 0.8 eV too low in r²SCAN and 0.4 eV off in HSE06, and up to 1.7 and 1.1 too low. No slab in those tests had a U."}, "notes": ["The slab was started in the crystal's magnetic order, and no other was tried at the face.", "The moments are sizes, for each element's outermost atoms, however deep those lie. Each is within a sphere whose radius is about 0.4 of its atom's shortest bond, so a change in that bond at the face changes the value by that alone.", "The cut parts a slightly buckled plane of atoms, and a face that ends in the whole plane can have very different values.", "The cut breaks 16.3 Sr–O (2.46 to 2.61 Å) and 10.9 B–O (1.39 Å) bonds per nm², for the two new faces together.", "In the slab's middle, the orbitals that have a U started from the crystal's own filling. Near its faces they went on from a thinner slab's, which had started from that too. The free atoms were slightly shaken. The outer ions' other fillings weren't searched, and one may lie lower.", "The slab is bare and stoichiometric. A learned potential (PET-OMat) chose its cut and starting positions, from which r²SCAN+U relaxed it, with its middle held. A reconstruction may have been missed.", "The remaining notes are on the crystal's structure and ground state.", "In our tests on oxides, the gap in r²SCAN with a U missed measured ones by 0.5 eV on average, and was about as often too wide as too narrow.", "r²SCAN+U can choose the wrong magnetic order, or give one to a crystal that really has none."], "caution": "Some of these results are doubtful; see the notes after them.", "structure": {"cell": {"a": 6.152, "b": 5.986, "c": 8.987}, "sites": [["Sr", "4c", 0.0143, 0.25, 0.3521], ["Mn", "4a", 0, 0, 0], ["B", "4c", 0.1936, 0.25, 0.7427], ["O", "4c", 0.1259, 0.25, 0.0889], ["O", "4c", 0.2323, 0.25, 0.5915], ["O", "8d", 0.1725, 0.0478, 0.8168]], "relaxed_in": "r²SCAN+U (U = 1.7 eV on Mn)", "starting_structure": "a calculated one from the Open Quantum Materials Database", "slab": {"atoms": 84, "thickness_A": 27.0, "surface_cell": {"a": 5.99, "b": 6.15, "gamma": 90.0}}}, "values": {"surface_energy_J_per_m2": 0.9, "ionisation_energy_eV": 5.28, "electron_affinity_eV": 3.22, "ionisation_energy_hse06_eV": 6.14, "electron_affinity_hse06_eV": 2.58, "gap_at_face_eV": 2.06, "tensile_surface_stress_averaged_over_directions_N_per_m": 0.4, "outer_atoms_move_out_from_slab_middle_A": {"B": -0.82}, "moment_within_spheres_of_topmost_atoms_μB": {"Mn": 3.24}, "their_moment_within_spheres_in_the_crystal_μB": {"Mn": 3.29}}, "ground_state": {"method": "r²SCAN+U", "program": "dft", "energy_above_hull_meV_per_atom": 0, "magnetic_order": "ferromagnetic", "kind_of_order_is_decided_in_this_method": false}, "notes_on_the_results": {"notes": ["Relaxing forms new B–O bonds of 1.39 Å in place of severed ones.", "It moves B atoms by up to 2.5 Å, so the values are of a face that has rearranged, and may no longer end as it was cut.", "In HSE06 the crystal and the slab may have their open shells in different states, so its band edges are less sure.", "The remaining notes are on the crystal's structure and ground state.", "The magnetic order is undecided, since the lowest states are too close to rank with confidence.", "The gap depends on the order: in r²SCAN+U and on the same k-points, another state, with opposed spins and no net moment, has a gap that is 0.18 eV wider."]}, "run_times": {"this_property": ["The learned potential PET-OMat, first guess at the structure, which DFT may not use (28 atoms): 12 s on 4 vCPUs (Intel Xeon).", "The learned potential PET-OMat, screening and relaxations of candidate slabs, 4 runs: from 1.8 min (at most 96 atoms, 1 face) to 11 min (at most 96 atoms, 9 faces) on 16 vCPUs (AMD EPYC), summing to 25 min.", "r²SCAN+U relaxation in a fixed cell, 9 runs (spin-polarised): from 38 s (28 atoms, 40 k-points, 6 steps) to 3.2 min (112 atoms, 6 k-points, cell with vacuum, 6 steps) on 16 vCPUs, summing to 14 min.", "r²SCAN+U single point, 13 runs (spin-polarised): from 13 s (28 atoms, 48 k-points) to 3.0 min (112 atoms, 8 k-points, cell with vacuum) on 16 vCPUs, summing to 17 min.", "r²SCAN+U single point (28 atoms, 40 k-points, spin-polarised): 30 s on 4 vCPUs (AMD EPYC).", "r²SCAN+U single point (112 atoms, 50 k-points, spin-polarised, cell with vacuum): 13 min on 32 vCPUs (Intel Xeon).", "r²SCAN+U single point with band energies, 3 runs (spin-polarised, cell with vacuum): from 5.5 min (84 atoms, 16 k-points, bands at 29 k-points) to 7.5 min (112 atoms, 8 k-points, bands at 22 k-points) on 16 vCPUs (AMD EPYC), summing to 19 min.", "r²SCAN+U single point with band energies (28 atoms, 24 k-points, bands at 1 k-point, spin-polarised): 20 s on 4 vCPUs (AMD EPYC).", "HSE06 single point with band energies (28 atoms, 24 k-points, bands at 1 k-point, spin-polarised): 40 s on 16 vCPUs (AMD EPYC).", "HSE06 single point, 2 runs (56 atoms, 6 k-points, spin-polarised, cell with vacuum): 27 min to 1.8 h each on 16 vCPUs.", "HSE06 single point (84 atoms, 6 k-points, spin-polarised, cell with vacuum): 84 min on 32 vCPUs (AMD EPYC).", "Together these used 108 vCPU-hours.", "These runs were for 4 cuts of its faces together."]}}